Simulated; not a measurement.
{"formula": "Y2Ru5GeB2", "space_group": "P4/mbm", "property": "relaxed structure and formation energy", "method": {"name": "r²SCAN", "program": "dft", "known_error": "On alloys and other crystals with few anions or none in our tests, it missed measured formation enthalpies by 0.05 eV per atom and volumes by 1.5% on average. Its competing phases and elements may have used any of our builds. Put on one zero, their energies agreed within 0.13 meV per atom in nine of ten, but about one magnetic run in fifty ended in another state."}, "notes": ["A learned potential took the relaxation's first steps, and DFT finished it. No distortion of lower symmetry was looked for, except any that an order of spins or orbitals brings, so the crystal may be unstable against one.", "The hull is built from a list of measured and predicted phases of these elements, in the same method. Most of those were relaxed by a learned potential and then loosely by DFT, which in a few left the potential's cell as it was.", "In our tests the cohesive energies of 22 transition metals missed by 0.4 eV per atom on average, and a compound carries its elements' errors in proportion.", "The states at the Fermi level are averaged over about 0.1 eV.", "A label such as Ru1 counts that element's sites, in the structure's order.", "Our list of phases has no other structure of this formula, so none was compared."], "structure": {"cell": {"a": 9.51, "c": 3.083}, "sites": [["Y", "4g", 0.1758, 0.6758, 0], ["Ru", "2c", 0, 0.5, 0.5], ["Ru", "8j", 0.0687, 0.2156, 0.5], ["Ge", "2a", 0, 0, 0], ["B", "4g", 0.3776, 0.8776, 0]], "relaxed_in": "r²SCAN", "before_relaxation": {"source": "a calculated one from the Alexandria database", "space_group": "P4/mbm", "cell": {"a": 9.583, "c": 3.108}, "sites": [["Y", "4g", 0.1763, 0.6763, 0], ["Ru", "2c", 0, 0.5, 0.5], ["Ru", "8j", 0.0681, 0.2164, 0.5], ["Ge", "2a", 0, 0, 0], ["B", "4g", 0.3772, 0.8772, 0]]}}, "values": {"formation_energy_eV_per_atom": -0.509, "energy_above_hull_meV_per_atom": 42, "cohesive_energy_eV_per_atom": 6.11, "band_gap_eV": 0.0, "states_at_fermi_level_per_eV_per_atom": 0.72, "unenhanced_sommerfeld_coefficient_mJ_per_K2_per_mol_of_atoms": 1.69, "density_g_per_cm3": 9.26, "volume_Å3_per_atom": 13.94, "magnetic_order": "none", "dimensions_of_bonding": 3, "is_polar": false, "nearest_neighbours_Å": {"Ru–B": 2.24, "Ru–Ge": 2.65, "Y–B": 2.71}, "neighbours": {"Y": "3 B (1 at 2.71 and 2 at 2.88 Å), 10 Ru (2 at 2.82, 4 at 2.90 and 4 at 2.97 Å) and 2 Y at 3.08 Å", "Ru1": "4 B at 2.25 Å, 6 Ru (4 at 2.78 and 2 at 3.08 Å) and 4 Y at 2.82 Å", "Ru2": "2 B at 2.24 Å (87° apart), 2 Ge at 2.65 Å, 6 Ru at 2.78 to 3.08 Å and 4 Y (2 at 2.90 and 2 at 2.97 Å)", "Ge": "8 Ru at 2.65 Å and 2 Ge at 3.08 Å", "B": "6 Ru (4 at 2.24 and 2 at 2.25 Å) and 3 Y (1 at 2.71 and 2 at 2.88 Å)"}, "shortest_distances_of_other_pairs_Å": {"Y–Ge": 3.51}, "lowest_mixture_of_other_formulas": [{"formula": "YRu2B2", "space_group": "Fddd", "share_of_atoms": 0.5, "formation_energy_eV_per_atom": -0.617, "structure_is_by_analogy": true}, {"formula": "YRuGe", "space_group": "I4/mmm", "share_of_atoms": 0.3, "formation_energy_eV_per_atom": -0.809, "structure_is_from": "OQMD"}, {"formula": "Ru", "share_of_atoms": 0.2}], "energy_above_that_mixture_meV_per_atom": 42}, "notes_on_the_results": {"notes": ["The formation energy is relative to hcp Y (ferromagnetic in r²SCAN, unlike the real metal; the moments lower that metal by about 40 meV per Y atom), hcp Ru, diamond Ge and α-rhombohedral B.", "No lower state came from starting with parallel or opposed spins."]}, "run_times": {"relaxation_and_ground_state": ["The learned potential PET-MAD, first guess at the structure, which DFT may not use (20 atoms): 12 s on 4 vCPUs (AMD EPYC).", "r²SCAN single point, 6 runs (20 atoms): from 23 s (108 k-points, light settings) to 53 s (108 k-points, spin-polarised, light settings) on 4 vCPUs (Intel Xeon), summing to 4.4 min.", "r²SCAN single point, 6 runs: from 8 s (20 atoms, 108 k-points, spin-polarised, light settings) to 34 s (40 atoms, 54 k-points, spin-polarised, light settings) on 16 vCPUs, summing to 88 s.", "r²SCAN relaxation (20 atoms, 144 k-points, 6 steps): 21 s on 16 vCPUs (Intel Xeon).", "r²SCAN single point with band energies (20 atoms, 144 k-points, bands at 108 k-points): 8 s on 16 vCPUs (AMD EPYC).", "Together these used 49 vCPU-minutes."]}}